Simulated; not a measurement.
{"formula": "TmPO4", "space_group": "I4_1/amd", "property": "the optical frequencies, with the atoms that move in each", "method": {"name": "lattice dynamics at Γ, starting from the crystal as relaxed in r²SCAN+D4", "program": "our DFT code", "run_in": "r²SCAN+D4", "as_run": ["Our DFT code calculated the vibrations at Γ from displacements in r²SCAN+D4, for the relaxed crystal."], "in_general": "The harmonic frequencies at the zone centre of the primitive cell are calculated in the ground state's own method and magnetic order, for a metal or an insulator. They leave out the longitudinal shift, anharmonicity and the rest of the zone, so they can't show that a crystal is stable. Against 15 or more crystals' measurements, r²SCAN's and HSE06's highest frequency was typically 2 or 3% off, more if soft. Our DFT code gives the force constants, or VASP the forces on displaced atoms, from which our own scripts take them. The scripts impose the crystal's symmetry and the acoustic sum rule, and find the modes.", "caveats": ["Our PAW files hold the 4f electrons of Tm in the core, as those of a trivalent ion, so its 4f moments and levels are left out unless a method treats that shell by name."]}, "notes": ["Our DFT code calculated the vibrations at Γ from displacements in r²SCAN+D4, for the relaxed crystal."], "values": {"lowest_optical_vibration_at_Γ_in_cm⁻¹": 117, "highest_vibration_at_Γ_without_the_longitudinal_shift_in_cm⁻¹": 1075}, "structure": {"origin_choice": 2, "cell": {"a": 6.782, "c": 5.938}, "sites": [["Tm", "4a", 0, 0.75, 0.125], ["P", "4b", 0, 0.25, 0.375], ["O", "16h", 0, 0.0731, 0.2128]], "relaxed_in": "r²SCAN+D4", "starting_structure": "a measured one from the Crystallography Open Database"}, "notes_on_the_results": {"notes": ["Optical vibrations at Γ in cm⁻¹, each with the element that has the largest share of its kinetic energy: 117 (100% O), 136 (×2, 79% Tm), 143 (95% Tm), 188 (×2, 78% O), 207 (×2, 49% O), 243 (100% O), 268 (55% O), 308 (×2, 71% O), 319 (66% O), 327 (100% O), 347 (×2, 97% O), 422 (100% O), 487 (100% O), 514 (×2, 71% O), 564 (100% O), 578 (×2, 78% O), 636 (65% O), 661 (70% O), 996 (100% O), 1000 (×2, 59% O), 1012 (100% O), 1033 (×2, 60% O), 1073 (56% O), 1075 (61% O). In a polar crystal these are the transverse frequencies.", "Each element's frequency in cm⁻¹, if one of its atoms moved in every primitive cell, all in step, with the other atoms held, as a root mean square over sites and directions: Tm 156, P 741 and O 605. The root mean square of all the frequencies at Γ, with the three acoustic ones as zero, is 583 cm⁻¹."]}, "run_times": {"this_calculation": ["Our DFT code, r²SCAN+D4 finite-difference Γ-point phonons with their ground state (12 atoms, 4×4×4 k-mesh): 31 s on 16 vCPUs (AMD EPYC)."]}}